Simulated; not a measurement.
{"formula": "La2O3", "space_group": "Ia-3", "property": "a dopant's or impurity's charge states, levels and formation energy", "of": {"defect": "Br on O's site"}, "series": ["Guests on O's site in La2O3 (Ia-3)", "Br on O's site in different crystals"], "results": {"r²SCAN": {"method": {"name": "r²SCAN supercell at one k-point, searched from several starting structures in PBEsol, corrected for its size, and set against HSE06's band edges, with the energies of the states that are stable or nearly so from a larger supercell of 160 atoms", "program": "VASP 6.6.1 for the supercells and the alignment of the band edges, and our DFT code for the host's permittivities, gap in HSE06 and competing phases, with our own scripts for the search, the relaxations and the size correction", "known_error": "As it's run here, 16 levels of single donors were 0.12 eV from measured ones on average, or 39% of their mean depth. It gave no value for 4 more, which may be the harder ones. The tests of the method as it's run here weren't blind: the calculation, and our rules for which values count, were refined after results on those cases had been seen, though nothing was fitted to them. With earlier builds and no larger supercell, a blind test missed our pass mark on 20 donors, whose depths were 0.15 eV from measured ones on average (75% of the mean depth). Formation energies were checked only for 8 interstitial 3d metals in Si, and were 0.43 eV (16%) from measured ones on average, and mostly too low.", "formation_energies": "They are VASP's, all lowered by 0.09 eV, which is our DFT code's difference from it on single points at a charge of +1, each with its own elements. That is because VASP's PAW files here are lighter."}, "values": {"host_band_gap_in_HSE06_eV": 4.92, "stable_charges": [1, 0], "further_charges_may_be_stable": true, "transition_levels": [{"charges": "+1/0", "above_valence_band_eV": null, "below_conduction_band_eV": null}], "formation_energy_with_fermi_level_at_valence_band_top_eV": {"+1": -1.8, "0": null}, "formation_energy_with_fermi_level_in_mid_gap_eV": 0.66, "growth_for_these_energies": {"favours_the_defect": "most", "chemical_potentials_from_elements_at_0_K_eV": {"Br": -3.84, "O": -6.12}, "in_equilibrium_with": ["elemental La", "solid La₃O₄Br (structure by analogy)"]}, "unpaired_electrons": {"+1": 0, "0": 1}}, "bader_charges": {"method": "Bader's partition of r²SCAN's density in our DFT code, on VASP's structures and spins, in units of e. They are usually much smaller than formal charges.", "by_the_cell's_charge": {"+1": {"guest": -0.7, "atom_that_it_replaces": -1.4, "nearest_neighbours": [{"element": "La", "count": 4, "mean_charge": 2.06, "in_the_perfect_crystal": 2.1}, {"element": "O", "count": 4, "mean_charge": -1.39, "in_the_perfect_crystal": -1.4}]}}}, "second_code": {"method": "Our DFT code repeated the stable states in r²SCAN as single points on VASP's structures and spins, with its own PAW files and its own energies of the elements. It then searched each for a lower electronic state, with the spin free and the atoms held. The structures, the band edges, any change in a larger supercell and any hydrogen-like estimate are taken from the first calculation, so those aren't checked. For a localised carrier only the closed shell at its structure was repeated, since its energy is taken from that.", "formation_energy_from_the_elements_in_mid_gap": {"VASP_eV": 3.03, "dft_eV": 2.94, "difference_as_percent": -2.9}, "search_by_charge": {"+1": "It found no state more than 0.05 eV lower."}}}, "HSE06": {"method": {"name": "HSE06 supercell at one k-point, with the atoms relaxed from where r²SCAN left them after a search in PBEsol, and corrected for its size, with r²SCAN's changes of energy in a larger supercell of 160 atoms", "program": "Our DFT code, after the semilocal runs in VASP 6.6.1, with our own scripts for the search, the relaxations and the size correction", "known_error": "As it's run here, 19 levels of single donors were 0.10 eV from measured ones on average, or 32% of their mean depth. It gave no value for 1 more, which may be the harder ones. The tests of the method as it's run here weren't blind: the calculation, and our rules for which values count, were refined after results on those cases had been seen, though nothing was fitted to them. With an earlier build of VASP, no larger supercell and the atoms held, a blind test missed our pass mark on 20 donors, whose depths were 0.13 eV from measured ones on average (59% of the mean depth)."}, "values": {"host_band_gap_eV": 4.94, "stable_charges": null, "transition_levels": [{"charges": "+1/0", "above_valence_band_eV": null, "below_conduction_band_eV": null}]}}, "DD-RSH-CAM": {"method": {"name": "DD-RSH-CAM supercell at one k-point, with the atoms relaxed from where r²SCAN left them after a search in PBEsol, and corrected for its size, with r²SCAN's changes of energy in a larger supercell of 160 atoms", "program": "Our DFT code, after the semilocal runs in VASP 6.6.1, with our own scripts for the search, the relaxations and the size correction", "known_error": "As it's run here, 20 levels of single donors were 0.15 eV from measured ones on average, or 50% of their mean depth, and mostly too deep. The tests of the method as it's run here weren't blind: the calculation, and our rules for which values count, were refined after results on those cases had been seen, though nothing was fitted to them. With an earlier build of VASP, no larger supercell and the atoms held, a blind test missed our pass mark on 17 donors, whose depths were 0.19 eV from measured ones on average (79% of the mean depth)."}, "values": {"host_band_gap_eV": 6.22, "stable_charges": null, "transition_levels": [{"charges": "+1/0", "above_valence_band_eV": null, "below_conduction_band_eV": null}]}}}, "formation_energy_from_the_elements_in_mid_gap": {"about": "The guest comes from its element at 0 K, and any atom that it replaces returns to its own, so no compound limits their chemical potentials. The Fermi level is in the middle of HSE06's gap, and each method has its own lowest charge there. The elements have r²SCAN's structures and magnetic orders in each method, but for weak moments and moves worth under 0.05 eV, and any change that r²SCAN found in a larger supercell is added in each. Unless it's noted otherwise, the r²SCAN and rev-vdW-DF2 values are VASP's, shifted by our DFT code's difference from it on single points in r²SCAN. The HSE06 value comes from the same code and supercells as its levels, with no dispersion forces. The rev-vdW-DF2 value comes from single points in VASP on r²SCAN's structures and spins, at each charge within 0.5 eV of the lowest in r²SCAN. HSE06's and rev-vdW-DF2's formation energies haven't been checked against measurements.", "r²SCAN": {"program": "VASP, shifted towards our DFT code", "charge": 1, "energy_eV": 2.94}, "HSE06": {"program": "our DFT code", "charge": 1, "energy_eV": 2.74, "by_charge_with_fermi_level_at_valence_band_top_eV": {"+1": 0.27}}, "rev-vdW-DF2": {"program": "VASP, shifted towards our DFT code", "charge": 1, "energy_eV": 3.17}, "agreement": {"on_the_sign": "they agree", "spread_eV": 0.43, "spread_as_percent_of_the_mean_size": 15}}, "explaining_quantities": {"about": "These are for the first supercell, and the charges that came out stable, except those whose energy is only an estimate. Each functional relaxes from the last one's structure, and stops once it's predicted to gain under 8 meV more (16 in r²SCAN, after its first step), so distances may be a few hundredths of an Å off its own minimum, or still the last one's. One k-point can split bonds that should be equal, by as much as 6% for a soft centre in a narrow gap, and so a splitting of that size doesn't show a real distortion. A guest's move off its site may be false too. Orbitals are Kohn–Sham ones at the supercell's one k-point, which misses the band edges, and count from that functional's own valence-band top with no correction for the cell's charge, so they aren't transition levels. The nearest atoms needn't all be bonded.", "host_band_edges_on_r²SCAN's_structure_with_the_mean_potentials_aligned": {"r²SCAN": {"valence_band_top_eV": 0.0, "conduction_band_bottom_eV": 3.9}, "HSE06": {"valence_band_top_eV": -0.68, "conduction_band_bottom_eV": 4.25}}, "host_static_permittivity_in_r²SCAN_principal_values": [17.3, 17.3, 17.3], "r²SCAN": {"moments_and_shares": "within VASP's atomic spheres", "nearest_atoms_of_the_replaced_atom_Å": {"La": [2.42, 2.42, 2.45, 2.5]}, "by_charge": {"+1": {"nearest_atoms_Å": {"La": [2.81, 2.85, 2.87, 3.16], "O": [3.02, 3.08, 3.36, 3.42, 3.43, 3.43]}, "guest_off_its_site_Å": 0.62, "largest_move_of_a_host_atom_Å": 0.5, "the_cell's_moment_μB": 0, "highest_filled_orbital": {"eV": -0.06, "percent_on_the_guest": 4}, "lowest_empty_orbital": {"eV": 4.03, "percent_on_the_guest": 1}}, "0": {"is_settled": false, "nearest_atoms_Å": {"La": [2.78, 2.87, 2.87, 3.16], "O": [3.02, 3.1, 3.32, 3.41, 3.44, 3.46]}, "guest_off_its_site_Å": 0.62, "largest_move_of_a_host_atom_Å": 0.51, "percent_of_the_trapped_carrier_on_the_guest": 2}}}, "HSE06": {"moments_and_shares": "Hirshfeld's and Voronoi's, in our DFT code", "nearest_atoms_of_the_replaced_atom_Å": {"La": [2.42, 2.43, 2.45, 2.5]}, "by_charge": {"+1": {"is_settled": false, "nearest_atoms_Å": {"La": [2.77, 2.83, 2.86, 3.16], "O": [3.01, 3.08, 3.37, 3.41, 3.44, 3.44]}, "guest_off_its_site_Å": 0.62, "largest_move_of_a_host_atom_Å": 0.47, "the_cell's_moment_μB": 0, "highest_filled_orbital": {"eV": -0.06, "percent_on_the_guest": 5}, "lowest_empty_orbital": {"eV": 5.08, "percent_on_the_guest": 2}}, "0": {"is_settled": false, "nearest_atoms_Å": {"La": [2.78, 2.85, 2.86, 3.16], "O": [3.03, 3.09, 3.32, 3.45, 3.46]}, "guest_off_its_site_Å": 0.61, "largest_move_of_a_host_atom_Å": 0.5, "the_cell's_moment_μB": 1, "moment_on_the_guest_μB": 0.01, "highest_filled_orbital": {"eV": 3.66, "percent_on_the_guest": 1}, "lowest_empty_orbital": {"eV": 5.16, "percent_on_the_guest": 2}}}}, "DD-RSH-CAM": {"moments_and_shares": "Hirshfeld's and Voronoi's, in our DFT code", "nearest_atoms_of_the_replaced_atom_Å": {"La": [2.41, 2.43, 2.45, 2.49]}, "by_charge": {"+1": {"is_settled": false, "nearest_atoms_Å": {"La": [2.77, 2.83, 2.86, 3.18], "O": [3.01, 3.08, 3.37, 3.42, 3.44, 3.45]}, "guest_off_its_site_Å": 0.63, "largest_move_of_a_host_atom_Å": 0.47, "the_cell's_moment_μB": 0, "highest_filled_orbital": {"eV": -0.04, "percent_on_the_guest": 7}, "lowest_empty_orbital": {"eV": 6.37, "percent_on_the_guest": 2}}, "0": {"is_settled": false, "nearest_atoms_Å": {"La": [2.77, 2.87, 2.87, 3.17], "O": [3.02, 3.09, 3.32]}, "guest_off_its_site_Å": 0.62, "largest_move_of_a_host_atom_Å": 0.52, "the_cell's_moment_μB": 1, "moment_on_the_guest_μB": 0.01, "highest_filled_orbital": {"eV": 4.1, "percent_on_the_guest": 1}, "lowest_empty_orbital": {"eV": 6.45, "percent_on_the_guest": 2}}}}}, "structure": {"host": {"relaxed_in": "r²SCAN", "relaxed_by": "our DFT code", "cell": {"a": 11.379}, "sites": [["La", "8a", 0, 0, 0], ["La", "24d", 0.2789, 0, 0.25], ["O", "48e", 0.102, 0.1393, 0.6285]], "starting_structure": "a calculated one from the Materials Project"}, "defect_in_r²SCAN": {"supercell_vectors_Å": [[0.0, 0.0, -11.379], [0.0, 11.379, 0.0], [11.379, 0.0, 0.0]], "the_16_nearest_atoms_from_the_guest_by_charge_Å": {"+1": [["La", -1.02, 1.03, 2.4], ["La", 2.36, 0.63, -1.48], ["La", -0.82, -2.32, -1.47], ["O", -2.07, 2.15, 0.45], ["O", 0.72, -0.89, -2.86], ["La", 1.72, -2.04, 1.7], ["O", 0.83, 2.22, -2.39], ["O", 0.71, -0.52, 3.3], ["O", -2.39, -0.68, -2.37], ["O", 3.32, -0.82, 0.3], ["O", 0.78, -3.44, -0.02], ["La", -0.81, 0.79, -3.68], ["La", -0.81, 3.62, -1.11], ["O", -2.36, -0.84, 2.99], ["O", -2.26, -3.18, 0.29], ["La", -3.64, 1.11, -1.12]], "0, not settled": [["La", -1.03, 1.0, 2.38], ["La", -0.83, -2.32, -1.47], ["La", 2.36, 0.66, -1.51], ["O", -2.07, 2.15, 0.45], ["O", 0.7, -0.91, -2.88], ["La", 1.72, -2.04, 1.69], ["O", 0.74, 2.21, -2.37], ["O", 0.7, -0.53, 3.3], ["O", -2.4, -0.69, -2.37], ["O", 3.34, -0.84, 0.32], ["O", 0.78, -3.44, -0.03], ["La", -0.82, 0.79, -3.68], ["La", -0.81, 3.62, -1.12], ["O", -2.36, -0.86, 3.0], ["O", -2.27, -3.19, 0.29], ["La", -3.63, 1.1, -1.13]]}}}, "notes": {"on all the methods": ["Charges from +1 to −1 were calculated, in a supercell of 80 atoms whose images lie 11.4 Å apart. There, at one mean-value k-point, away from Γ, VASP relaxed 30 defect structures with PBEsol, and then, with r²SCAN, the best at each charge that the defect held. A relaxation stops, often at its first step in the second functional, once it is predicted to gain under 4 meV more in the first or 8 meV in the second (16 after its first step), and that gain is counted. One that runs out of steps may have up to 50 meV left. The size correction (after Kumagai and Oba) uses a static permittivity of 17.3. Of the structures in PBEsol, 16 began from random distortions, at charges of +1 and 0. Where PBEsol left other forms near the best there, the lowest few were relaxed in r²SCAN too. That stage found no clearly lower state that is counted.", "Much of the conduction-band bottom lies on La, whose 4f levels r²SCAN misplaces, so the defect's levels are less sure than usual. At a charge of −1 the extra electrons spread widely from each of the search's usual starting structures that settled in PBEsol, whose conduction band lies too low. So four distorted starting structures were relaxed again at a k-point where that band lies 0.29 eV higher. None gave a settled structure with those electrons localised in the gap. A DX centre isn't ruled out.", "Only the nearest neighbours are listed, so longer bonds may be left out.", "Every value leaves out spin–orbit coupling, which in r²SCAN hardly changes the host's gap.", "The host was relaxed with its symmetry kept. On a coarser k-mesh that both codes took, VASP's gap with the supercell's PAW files differs from our DFT code's in HSE06 by +0.018 eV (+0.4%), and in DD-RSH-CAM by −0.001 eV (+0.0%).", "DD-RSH-CAM's share of exact exchange comes from the electronic permittivity in r²SCAN, and wasn't made self-consistent. Fitted to the screening in the random-phase approximation on r²SCAN's bands, its inverse range is 1.35 Å⁻¹.", "The search can still miss a lower structure. In 91 settled defects of a random sample, twelve further random starting structures at each charge that they held lowered the least energy at some Fermi level by over 0.1 eV in 11, in r²SCAN's first supercell. The median of those falls was 0.4 eV (17% of the gap), and the largest 1.9 eV. Counting unstable charges too, 27 of 424 states fell by over 0.1 eV. This record's values include no such further random structures.", "To scale any error here, 0.1 eV is 2% of this crystal's gap in HSE06. The tests and other runs of ours that the methods' notes cite mostly used earlier builds of the programs."], "on r²SCAN": ["Aligned by the mean electrostatic potential, HSE06's valence-band top lies 0.67 eV below r²SCAN's, and its conduction-band bottom 0.35 eV above r²SCAN's, whose gap is 3.90 eV with the supercell's settings. Unless it is said below, a deep level stays put while those edges move, so its depth changes by that edge's shift.", "With r²SCAN, VASP also relaxed the states that are stable or nearly so in a larger supercell, of 160 atoms whose images lie 16.1 Å apart, and corrected them likewise. That changed their energies by −0.04 eV at +1, +0.01 eV at 0 and −0.03 eV at 0 with the electron trapped. The results include those changes, while the structures and the relaxation that follows a capture are the first cell's. Any other charge takes the change of the nearest one that was repeated without a trapped carrier. Counting from the valence-band top, the first cell alone gave (+1/0) at 4.07 eV. Not all of that is settled.", "It isn't known whether the defect can turn negative.", "At a charge of +1, it has 4 La at 2.81 to 3.16 Å and 4 O at 3.02 to 3.42 Å, where O had 4 La at 2.42 to 2.50 Å and 2 O at 3.09 Å, and lies 0.6 Å off the site. At a charge of 0 the defect has the localised electron. 28% of its orbital is on one La, with 49% in all on three more La nearby. The first La's 5 bonds to O, of 2.28 to 2.63 Å, lengthen by between 0.01 and 0.07 Å, and its bond to Br, of 2.85 Å, lengthens by 0.02 Å.", "The following capture's numbers are only for information, and aren't settled, since the energy of one of its two charges isn't. At a charge of 0 the defect can capture a hole from the valence-band top, which frees 4.08 eV. The atoms then move, by 2.9 amu^½ Å in mass-weighted distance, and give 0.84 eV to phonons, so the emission peaks at 3.24 eV. Of that relaxation, 0.28 eV is the correction for the cell's size, mostly for the ions' polarisation beyond it. The motion and its forces are only those within the cell. By the forces that set off that motion, the phonons' mean energy is 46 meV, and so the Huang–Rhys factor is 18. That makes the band 0.46 eV wide at half its height in the cold, and 0.55 eV at 300 K. The two states' parabolas cross 3.1 eV up, which is the classical barrier to capture without light. Any error in HSE06's gap passes into these energies.", "At a charge of 0 the electron settles on La, whose empty 4f levels r²SCAN puts too low, so that charge's energy and levels aren't settled.", "These numbers aren't settled, and are only for information. With the Fermi level at the valence-band top, the formation energy came out at 2.28 eV at a charge of 0. A localised carrier's energy is from an orbital of the distorted cell without it, and moves with its band edge from r²SCAN to HSE06. Counted from the valence-band top, the runs put the level (+1/0) at 4.08 eV.", "Br₂ and O₂ are taken as no richer than at 1000 K and 1 bar, and all else is at 0 K. With the Fermi level less than 1.80 eV above the valence-band top its energy is below zero, so it would form until it had pushed the Fermi level back.", "The supercell's shape and volume were held, and the strain around this Br reaches its images, so the formation energies may be too high or too low.", "HSE06 often makes so wide a gap too narrow, by a few tenths of an eV or, in the widest, by over 2 eV, so levels may lie further from one edge or both than is given, and one just inside the true gap may be missed. The edges' error also passes into the formation energies of charged states, and of those with a shallow or localised carrier.", "The chemical potentials rest on energies at 0 K in r²SCAN, by our DFT code, of the elements, the host and any competing phases, each relaxed within its symmetry and searched for lower magnetic states in small cells. Those phases were picked from lists of known and predicted crystals by earlier calculations and learned potentials' estimates, so one may have been missed. Unmeasured cells that seem to be only the host with a little of the guest weren't counted.", "The potentials depend on a compound of which our lists have no measured structure. If it isn't really so stable, the defect would usually cost less.", "By these energies, which may misrank them, this crystal lies at least 2 meV per atom above another form of its formula. Competing phases that are at least four fifths that formula were raised by as much for that part of their atoms, or that difference would count many times over."], "on HSE06": ["Our DFT code then relaxed the perfect cell and three of the defect's structures in HSE06, on the same lattice. The perfect cell's atoms moved by up to 0.01 Å, which gained 0.01 eV, and the defect's structures were given the same moves beforehand. The valence-band top and the gap of 4.94 eV are HSE06's by our DFT code for the crystal's own cell, whose atoms were relaxed likewise, but on a k-mesh and with its symmetry kept. That widened the gap by 0.02 eV.", "The study in r²SCAN has these doubts. At a charge of 0 the electron settles on La, whose empty 4f levels r²SCAN puts too low, so that charge's energy and levels aren't settled. The hybrid started only from its structures, so a level beside a charge of 0 isn't settled here either.", "At each structure's end our DFT code searched for a lower electronic state, with the net spin free. The atoms were held in that search, so it can miss a state that is lower only once they have moved. For the states that count it found none more than 0.03 eV lower.", "With r²SCAN, VASP also relaxed the states that are stable or nearly so in a larger supercell, of 160 atoms whose images lie 16.1 Å apart, and corrected them likewise. That changed their energies by −0.04 eV at +1 and −0.03 eV at 0. HSE06 wasn't run in that cell, and its energies at those charges are given the same changes. Any other charge takes the change of the nearest one that was repeated without a trapped carrier. Where its own electron is spread and not trapped, that state takes the change of the one without it.", "As the Fermi level rises through the gap, the defect's charge seems to go from +1 to 0. (+1/0) isn't settled, and came out 4.22 eV above the valence-band top and 0.72 eV below the conduction-band bottom. No negative state was found to be stable in the gap (but no starting structure put a second electron into the first one's distortion).", "Counting from the valence-band top, the study from r²SCAN's energies, in HSE06's gap of 4.92 eV on r²SCAN's structure, has (+1/0) at 4.08 eV. That study's energy at a charge of 0 isn't plain r²SCAN's, whose self-interaction tends to spread a carrier. The trapped electron's energy is taken from its orbital, as calculated in the same structure without that carrier. Not all of that study's levels are settled.", "At a charge of +1, it has 4 La at 2.77 to 3.16 Å and 3 O at 3.01 to 3.37 Å, where O had 4 La at 2.42 to 2.50 Å and 1 O at 3.09 Å, and lies 0.6 Å off the site. At a charge of 0, with one unpaired electron and 79% of the atoms' spin on four La, it has 4 La at 2.78 to 3.16 Å and 3 O at 3.03 to 3.32 Å, where O had 4 La at 2.42 to 2.50 Å and 1 O at 3.09 Å, and lies 0.6 Å off the site.", "The defect's own relaxation in HSE06 gained 0.03 eV at +1 and 0.01 eV at 0. With self-interaction taken out, the study in r²SCAN traps an electron 0.84 eV from the conduction-band bottom, at a charge of 0. Methods can differ by half an eV or more on such a carrier, even on one structure.", "The following capture's numbers are only for information, and aren't settled, since its level isn't. At a charge of 0 the defect can capture a hole from the valence-band top, which frees 4.22 eV. The atoms then move, by 2.9 amu^½ Å in mass-weighted distance, and give 0.84 eV to phonons, so the emission peaks at 3.39 eV. Of that relaxation, 0.21 eV is the correction for the cell's size, mostly for the ions' polarisation beyond it. The motion and its forces are only those within the cell. By the forces that set off that motion, the phonons' mean energy is 47 meV, and so the Huang–Rhys factor is 18. That makes the band 0.47 eV wide at half its height in the cold, and 0.55 eV at 300 K. The two states' parabolas cross 3.4 eV up, which is the classical barrier to capture without light. Any error in HSE06's gap passes into these energies.", "HSE06 often makes so wide a gap too narrow, by a few tenths of an eV or, in the widest, by over 2 eV, so levels may lie further from one edge or both than is given, and one just inside the true gap may be missed."], "on DD-RSH-CAM": ["Our DFT code then relaxed the perfect cell and three of the defect's structures in DD-RSH-CAM, on the same lattice. The perfect cell's atoms moved by up to 0.01 Å, which gained 0.02 eV, and the defect's structures were given the same moves beforehand. The valence-band top and the gap of 6.22 eV are DD-RSH-CAM's by our DFT code for the crystal's own cell, whose atoms were relaxed likewise, but on a k-mesh and with its symmetry kept. That widened the gap by 0.03 eV. DD-RSH-CAM's share of exact exchange falls from 100% at short range to 25% at long range, which is the inverse of the crystal's electronic permittivity, and is half way between at 0.4 Å.", "The study in r²SCAN has these doubts. At a charge of 0 the electron settles on La, whose empty 4f levels r²SCAN puts too low, so that charge's energy and levels aren't settled. The hybrid started only from its structures, so a level beside a charge of 0 isn't settled here either.", "At each structure's end our DFT code searched for a lower electronic state, with the net spin free. The atoms were held in that search, so it can miss a state that is lower only once they have moved. For the states that count it found none more than 0.03 eV lower.", "With r²SCAN, VASP also relaxed the states that are stable or nearly so in a larger supercell, of 160 atoms whose images lie 16.1 Å apart, and corrected them likewise. That changed their energies by −0.04 eV at +1 and −0.03 eV at 0. DD-RSH-CAM wasn't run in that cell, and its energies at those charges are given the same changes. Any other charge takes the change of the nearest one that was repeated without a trapped carrier. Where its own electron is spread and not trapped, that state takes the change of the one without it.", "As the Fermi level rises through the gap, the defect's charge seems to go from +1 to 0. (+1/0) isn't settled, and came out 5.11 eV above the valence-band top and 1.11 eV below the conduction-band bottom. No negative state was found to be stable in the gap (but no starting structure put a second electron into the first one's distortion).", "Counting from the valence-band top, the study from r²SCAN's energies, in HSE06's gap of 4.9 eV, has (+1/0) at 4.08 eV. That puts (+1/0) 0.84 eV below HSE06's conduction-band bottom. That study's energy at a charge of 0 isn't plain r²SCAN's, whose self-interaction tends to spread a carrier. The trapped electron's energy is taken from its orbital, as calculated in the same structure without that carrier. Not all of that study's levels are settled.", "At a charge of +1, it has 4 La at 2.77 to 3.18 Å and 3 O at 3.01 to 3.37 Å, where O had 4 La at 2.41 to 2.49 Å and 1 O at 3.09 Å, and lies 0.6 Å off the site. At a charge of 0, with one unpaired electron and 79% of the atoms' spin on four La, it has 4 La at 2.77 to 3.17 Å and 3 O at 3.02 to 3.32 Å, where O had 4 La at 2.41 to 2.49 Å and 1 O at 3.09 Å, and lies 0.6 Å off the site.", "The defect's own relaxation in DD-RSH-CAM gained 0.04 eV at +1 and 0.02 eV at 0. With self-interaction taken out, the study in r²SCAN traps an electron 0.84 eV from the conduction-band bottom, at a charge of 0. Methods can differ by half an eV or more on such a carrier, even on one structure.", "The following capture's numbers are only for information, and aren't settled, since its level isn't. At a charge of 0 the defect can capture a hole from the valence-band top, which frees 5.11 eV. The atoms then move, by 2.9 amu^½ Å in mass-weighted distance, and give 0.91 eV to phonons, so the emission peaks at 4.20 eV. Of that relaxation, 0.21 eV is the correction for the cell's size, mostly for the ions' polarisation beyond it. The motion and its forces are only those within the cell. By the forces that set off that motion, the phonons' mean energy is 48 meV, and so the Huang–Rhys factor is 19. That makes the band 0.49 eV wide at half its height in the cold, and 0.58 eV at 300 K. The two states' parabolas cross 4.8 eV up, which is the classical barrier to capture without light. Any error in DD-RSH-CAM's gap passes into these energies.", "In our tests on oxides of Zn, Cd or main-group metals, DD-RSH-CAM's gap was usually wider than the measured one, in nine of them by 0.7 eV on average. So this gap may be too wide, and levels may lie nearer one edge or both than is given."]}, "run_times": ["HSE06 single point, with a search for lower states, in our DFT code (80 atoms): 20 s on one H100.", "HSE06 relaxation, with a search for lower states, in our DFT code (80 atoms): 20 s on one H100.", "HSE06 band edges of the host in our DFT code (40 atoms): 65 s on 16 vCPUs (Intel Xeon).", "HSE06 relaxation of the host's own cell in our DFT code (40 atoms): 213 s on 8 vCPUs (Intel Xeon).", "HSE06 band edges of the host in our DFT code (40 atoms): 107 s on 8 vCPUs (AMD EPYC).", "HSE06 relaxation, with a search for lower states, in our DFT code, 3 runs (80 atoms): 722 to 2,229 s each on 8 vCPUs (AMD EPYC, Intel Xeon).", "DD-RSH-CAM single point, with a search for lower states, in our DFT code, 2 runs (80 atoms): 377 to 868 s each on 8 vCPUs (AMD EPYC).", "DD-RSH-CAM relaxation, with a search for lower states, in our DFT code, 4 runs (80 atoms): 792 to 4,033 s each on 8 vCPUs (AMD EPYC, Intel Xeon).", "DD-RSH-CAM band edges of the host in our DFT code (40 atoms): 56 s on 16 vCPUs (AMD EPYC).", "DD-RSH-CAM relaxation of the host's own cell in our DFT code (40 atoms): 200 s on 8 vCPUs (AMD EPYC).", "DD-RSH-CAM band edges of the host in our DFT code (40 atoms): 292 s on 8 vCPUs (Intel Xeon).", "HSE06 single point, with a search for lower states, in our DFT code (80 atoms): 217 s on 8 vCPUs (AMD EPYC).", "HSE06 single point of a reference in our DFT code, 2 runs (2 to 4 atoms): 10 to 15 s each on 8 vCPUs (AMD EPYC).", "r²SCAN single point, with a search for lower states, in our DFT code, 3 runs (80 atoms): 88 to 173 s each on 8 vCPUs (AMD EPYC, Intel Xeon).", "r²SCAN single point of a reference in our DFT code, 2 runs (2 to 4 atoms): 4 to 9 s each on 8 vCPUs (AMD EPYC, Intel Xeon)."]}